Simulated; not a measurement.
{"formula": "TaCoGe", "space_group": "F-43m", "property": "effective masses", "method": {"name": "r²SCAN without spin–orbit coupling or phonons, as the bare bands' conductivity masses, averaged over each edge's carriers at 300 K", "program": "Our DFT code and BoltzTraP2 26.3.1", "known_error": "We have no test on the edges of a gap that may lie between d levels, whose masses depend strongly on the functional."}, "notes": ["The distance to the next band is the least at one k-point, among the states within 0.1 eV of the edge.", "Spin–orbit coupling on its heavy atoms can change the masses markedly.", "Spin–orbit coupling splits a degenerate valence top, and in our tests on nine cubic crystals made the holes' density-of-states mass 1.8 times lighter.", "The remaining notes are on the crystal's structure and ground state.", "In an intermetallic compound, boride, carbide or silicide of a transition metal, the gap in r²SCAN can be too wide as well as too narrow."], "structure": {"cell": {"a": 5.663}, "sites": [["Ta", "4a", 0, 0, 0], ["Co", "4c", 0.25, 0.25, 0.25], ["Ge", "4b", 0.5, 0.5, 0.5]], "relaxed_in": "r²SCAN", "starting_structure": "a calculated one from the Alexandria database"}, "values": {"electron_mass_mₑ": 1.4, "electron_density_of_states_mass_mₑ": 3.2, "effective_density_of_conduction_states_at_300_K_per_cm3": 1.4e+20, "conduction_bottom_at": "X", "distance_to_the_next_conduction_band_eV": 0.34, "hole_mass_mₑ": 1.2, "hole_density_of_states_mass_mₑ": 5.2, "effective_density_of_valence_states_at_300_K_per_cm3": 3e+20, "valence_top_at": "L", "distance_to_the_next_valence_band_eV": 0.0}, "ground_state": {"method": "r²SCAN", "program": "our DFT code", "energy_above_hull_meV_per_atom": 0, "magnetic_order": "none"}, "repeats": [{"of": "a calculation of effective masses", "report": ["Carrier masses, on the structure that our DFT code relaxed, by BoltzTraP2 on VASP's bands in r²SCAN without spin–orbit coupling, whose gap is 1.39 eV. They are averaged over the carriers in all of a band edge's valleys at 300 K, with one relaxation time.", "Electrons, whose edge lies at X: 1.44 mₑ in all directions. Their density-of-states mass, with all bands and valleys, is 3.17 mₑ. At the edge's own wavevector, the next band lies 0.34 eV higher. Among the states within 0.1 eV of the edge, that vertical distance is no smaller.", "Holes, whose edge lies at L: 1.22 mₑ in all directions. Their density-of-states mass, with all bands and valleys, is 5.23 mₑ. Two bands meet at the edge, to within 5 meV.", "Each run chooses its own uniform k-mesh, which here has 1,000 points, so part of any difference from another run may be the mesh's."], "run_times": {"this_calculation": ["BoltzTraP2, band interpolation and Boltzmann transport (3 atoms, 5 bands, 463 irreducible k-points): 11 s on 4 vCPUs (Intel Xeon)."]}}], "notes_on_the_results": {"notes": ["Two bands meet at the valence top, to within 5 meV."]}, "run_times": {"this_property": ["Our DFT code, r²SCAN single point with band energies, 5 runs (3 atoms, 6×6×6 k-mesh): from 4 s (bands at 47 k-points) to 12 s (bands at 320 k-points) on 4 vCPUs (AMD EPYC), summing to 43 s.", "BoltzTraP2, band interpolation and Boltzmann transport (3 atoms, 5 bands, 463 irreducible k-points): 15 s on 4 vCPUs (Intel Xeon).", "Together these used 3.9 vCPU-minutes."]}}